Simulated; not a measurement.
{"formula": "Ca2Ni3ZnSi4", "space_group": "P-4m2", "property": "optical response and colour of a metal", "method": {"name": "r²SCAN", "program": "dft", "known_error": "In our tests on 21 metals, its reflectance near 633 nm missed the measured one by 4 percentage points in the median, but by 19 to 28 in copper, TiN and AuAl₂, and in an earlier test by 38 in VN."}, "notes": ["The spectrum is that of independent particles, without local fields or spin–orbit coupling. The free electrons' damping isn't calculated, but taken as 0.1 eV. The transitions between bands are smeared by 0.1 eV, and their lifetimes, which would smooth peaks and dips, are left out.", "A reflectance is a flat surface's at normal incidence, and the colour is that of its mirror reflection in daylight. They and ε are means over polarisations. The film is free-standing and has that mean ε, and the sunlight is AM1.5G. The sphere is far smaller than the wavelength, and a value for a range is a mean over photon energy.", "The lowest plasmon is taken as the first energy at which ε₁ rises through zero with an ε₂ under 2, or under 5 if that zero is sharp. The strongest peak of energy loss can lie far higher. Over 8 eV ε₁ often grazes zero, so the plasmon can be many eV wide, and another zero could have counted. Its energy hasn't been tested against measurement."], "values": {"unscreened_plasma_energy_of_free_electrons_eV": 5.22, "least_unscreened_plasma_energy_over_polarisations_eV": 4.21, "polarisation_of_plasmon_and_onset": "across c", "lowest_plasmon_eV": 16.23, "interband_onset_eV": null, "reflectance_percent": {"450 nm": 41, "550 nm": 50, "633 nm": 56, "650 nm": 58}, "permittivity_at_633_nm": {"ε1": -5.2, "ε2": 10}, "interband_ε2": {"0.5 eV": 68, "0.75 eV": 36, "1 eV": 27, "1.25 eV": 20, "1.5 eV": 15, "2 eV": 9.6, "3 eV": 8.0, "5 eV": 7.6}, "plasmonic_quality_−ε1/ε2_at_633_nm": 0.52, "colour_CIELAB": {"L*": 76, "a*": 1, "b*": 9, "C*": 9}, "sunlight_absorbed_by_an_opaque_piece_percent": 37, "daylight_through_a_10_nm_film_percent": 40, "width_of_hyperbolic_range_eV": 0.0, "absorption_of_a_small_sphere_in_water_um2_per_um3": {"400 to 700 nm": 26, "700 to 1350 nm": 5.9}, "mean_interband_ε2_from_800_to_2500_nm": 30}, "structure": {"cell": {"a": 3.981, "c": 9.739}, "sites": [["Ca", "2g", 0, 0.5, 0.254], ["Ni", "1a", 0, 0, 0], ["Ni", "2g", 0, 0.5, 0.6208], ["Zn", "1b", 0.5, 0.5, 0], ["Si", "1c", 0.5, 0.5, 0.5], ["Si", "1d", 0, 0, 0.5], ["Si", "2g", 0, 0.5, 0.8586]], "relaxed_in": "r²SCAN", "starting_structure": "a calculated one from the Alexandria database"}, "ground_state": {"method": "r²SCAN", "program": "dft", "energy_above_hull_meV_per_atom": 26, "magnetic_order": "none"}, "notes_on_the_results": {"notes": ["The free electrons' plasma energy is 5.22 eV (5.7 across c and 4.2 along c). The plasmon is given for light polarised across c, where the crystal conducts best. That polarisation's ε₁ first rises through zero at 2.48 eV, but with an ε₂ of 9.5 that is too damped to count as a plasmon. The lowest zero that is sharp, or has little loss, is the plasmon at 16.23 eV.", "For light polarised across c, the ε₂ of the transitions between bands is already over 1 at 0.3 eV, the lowest energy that is looked at, so no onset is given. A clear window, in which it stays under 1 just above the plasmon, is looked for only where the plasmon lies under 5 eV.", "At 633 nm, by axis, ε is −3.7 + 10i across c and −8.2 + 9.8i along c. Depending on the polarisation, it reflects 52% across c and 64% along c, a contrast of 12 points.", "The absorption of a small sphere of it in water has no strong, clear peak between 0.5 and 5 eV, but rises to 59 μm² per μm³ by 5 eV. The sphere's plasmon needs ε₁ near −3.5 and a small ε₂.", "From 4.35 eV to 5.33 eV, ε₁ is negative for one polarisation and positive for another, and that is the widest of several such stretches. But to count as hyperbolic it has to be larger in size than ε₂ in both, and no such range is 0.05 eV wide. Within that stretch it comes nearest at 4.41 eV, where ε is 0.75 + 8.8i across c and −0.85 + 10i along c."]}, "run_times": {"this_property": ["r²SCAN single point with independent-particle optics (10 atoms, 384 k-points, 192-point k-mesh for the optics, 126 bands, k·p interpolation between the k-points): 57 s on 4 vCPUs (AMD EPYC)."]}}